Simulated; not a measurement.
{"what": "The least recoil energy that knocks H off a surface, as in sputtering and in the ion step of plasma atomic layer etching", "surface": "Ge(100)-(2×1), with one SH and one H on each dimer, and every SH on the same side of the row", "kick": "It's given to the H atom, along the outward normal.", "series": "Other records change the material, its ending, the modifier, its coverage, the kicked atoms or the angle.", "method": "Born–Oppenheimer molecular dynamics in plane-wave PAW DFT, with r²SCAN in VASP, a cutoff of 400 eV and no dipole correction. It has a shifted 2×2 mesh, Gaussian smearing of 0.08 eV, whose free energy it follows, and the PAW files Ge, H and S.", "search": "The kicked atoms are given one common velocity, and the rest start still, at 0 K. Velocity Verlet moves them on VASP's forces, with no thermostat and a time step that keeps each move under about 0.1 Å. As bonds stretch, the electrons are solved again from spin-polarised starts, and a lower state is taken. A trial near the threshold then goes back to about where that state became the lower. The energy that it still gains is added to the outward motion of the kicked atoms and their ligands. A trial ends once the leading atom has turned back, or has come clear, with whatever it carries, by 2.5 Å more than the covalent radii's sum and at least 4 Å, or by 0.8 Å less once it's over the whole slab and pulled by under 0.2 eV/Å. One that does neither in 1.6 ps or 700 steps, or that nears the slab's next image, counts as not leaving. One that is clear counts as leaving if it has energy to spare. That is its kinetic energy along the normal, less the binding that remains and the numerical drift of the total energy, of which a hot molecule, or one with atoms that weren't kicked, is charged only its rise's share. The binding comes from the slab and the fragment calculated apart, each neutral and as it stands. Kicks are tried until one that takes it off and one that doesn't lie within 6%. That assumes that a stronger kick never does less, which can fail where the atom runs into others or can take them with it. Where that seemed likely, a weaker kick was tried too.", "limits": "This is one site and one direction, and counts only the first flight. What leaves is taken to be neutral, and the electrons stay in their lowest state that was found. Their total spin is free to change, which a real flight may be too quick for, and would then cost more. There are no vibrations, which would spread the threshold, and no spin–orbit coupling, which would lower it for a heavy open-shell atom. It isn't the ion energy at which sputtering begins, since an ion passes on only part of its energy, and that has to be turned outwards.", "check_against_measurements": "Three thresholds in r²SCAN were checked against electron-beam damage. A threshold's largest part is the energy to free an atom, which was checked by 24 elements' cohesive energies, without zero-point or spin–orbit terms. In r²SCAN those are a mean of 0.36 eV (6%) off, and the differences between elements 0.51 eV (25%), of which 94% have the right sign. The three thresholds meet the marks that were set beforehand, but those differences miss theirs, of 20%, so a comparison between elemental solids is rough. Its bonds to other elements weren't checked.", "slab": "Ge₅₆H₂₄S₄, over 128 Å². The slab was cut from the bulk crystal, with 7 atomic layers and an H-capped back. The lowest 2 layers and their H are held. The best arrangements from annealing with the learned potential PET-MAD-S were at most 0.01 eV lower in DFT. Its lattice is r²SCAN+rVV10's, from our DFT code. Its free atoms were relaxed in r²SCAN in VASP, to a largest force of 0.04 eV/Å.", "threshold_in_r²SCAN": {"eV": 4.44, "between_eV": [4.324, 4.562], "found": "as the middle of those two kicks, to within 2.7%", "the_H_leaves_just_above_it_as": "H", "ratio_to_the_frozen_removal_energy": 1.2, "note": "After a kick of 4.324 eV, H turns back, with any bonds to the slab stretched far or broken. It then still has 0.6 eV of sideways motion, and wasn't followed further, so it might bounce off, and a kick under this threshold remove it in the end."}, "the_kicked_atoms": {"about": "In r²SCAN, before the kick. Bonds are judged by distance, up to 1.25 times the covalent radii's sum, but none is counted between a compound's cations, and only one for an H on a non-metal. Bader's charges scatter by about 0.1 e between like atoms, and divide a bond between the host's own atoms unreliably.", "kicked_mass_Da": 1.0, "depth_of_the_H_under_the_highest_atom_Å": 0.0, "bonds_to_the_rest_Å": {"H–S": [1.35]}, "Bader_charges_e": {"the_kicked_H": 0.02, "mean_of_the_atoms_that_hold_it": {"S": -0.38}}, "the_slab's_gap_on_these_k_points_eV": 1.4}, "frozen_removal_energy": {"about": "The energy to take the kicked atoms far away with every atom frozen, theirs and the slab's, as single points on the r²SCAN structure. The slab and the free atoms are each neutral, and each the lowest that a few starting spins led to. The other methods start from r²SCAN's electronic states, and only rVV10 has long-range dispersion. Nothing relaxes, so it's more than a desorption energy.", "eV": {"r²SCAN": 3.69, "r²SCAN+rVV10": 3.71, "PBEsol": 3.73, "RPBE": 3.48, "HSE06": 3.77}, "the_methods": "agree that it costs energy", "spread_eV": 0.29, "spread_%_of_r²SCAN's": 8.0, "moments_in_r²SCAN_μB": {"free H": 1, "the slab that is left": 0.99}}, "trials_in_r²SCAN": [{"kick_eV": 4.324, "outcome": "the H turned back, while still moving fast sideways", "after_fs": 27, "steps_calculated": 51, "highest_rise_Å": 2.13, "gained_by_changes_of_spin_state_eV": 0.01, "drift_of_the_total_energy_%_of_the_kick": 0.2}, {"kick_eV": 4.562, "outcome": "H leaves", "after_fs": 23, "steps_calculated": 51, "highest_rise_Å": 2.84, "kinetic_energy_along_the_normal_eV": 0.21, "binding_that_remains_eV": 0.02, "spare_eV": 0.18, "gained_by_changes_of_spin_state_eV": 0.02, "drift_of_the_total_energy_%_of_the_kick": 0.1}, {"kick_eV": 5.473, "outcome": "H leaves", "after_fs": 14, "steps_calculated": 42, "highest_rise_Å": 2.96, "kinetic_energy_along_the_normal_eV": 1.27, "binding_that_remains_eV": 0.02, "spare_eV": 1.25, "gained_by_changes_of_spin_state_eV": 0.01, "drift_of_the_total_energy_%_of_the_kick": 0.1}], "the_slowest_flight_that_left": {"about": "In r²SCAN, after the kick of 4.562 eV. The rise, the kinetic energy and the pull are along the normal, for the centre of mass of the kicked atoms with any ligands that hung on them, less any that have broken away. Their moment is that within the PAW spheres, which hold only part of it.", "columns": ["fs", "rise_Å", "kinetic_energy_eV", "the_cell's_potential_energy_eV", "pull_back_eV_per_Å", "moment_μB"], "rows": [[1.86, 0.54, 3.99, 0.54, 2.2, 0.0], [3.95, 1.06, 2.5, 1.82, 3.24, 0.0], [6.58, 1.53, 1.08, 2.91, 2.19, 0.22], [11.15, 2.03, 0.38, 3.5, 0.76, 0.33], [18.01, 2.52, 0.22, 3.71, 0.05, 0.37]], "hardest_pull_eV_per_Å": 3.24, "at_a_rise_of_Å": 1.14, "as_H_comes_clear": {"angle_from_the_normal_deg": 60, "kinetic_energy_of_its_sideways_motion_eV": 0.6, "kinetic_energy_of_the_slab_eV": 0.05, "largest_move_of_an_atom_of_the_slab_Å": 0.08}}, "least_energy_of_a_particle_that_could_give_the_kick": {"about": "By the kinematics of one elastic head-on collision, from the r²SCAN threshold. They hold only for one direct hit from behind the atom, as by an electron that has crossed a thin foil, and aren't thresholds for a plasma's ions.", "an_ion_eV": {"He": 6.91, "Ne": 24.5, "Ar": 46.3, "Kr": 94.6, "Xe": 147.0}, "an_electron_keV": 2.04}, "tests_of_the_method": {"The frozen removal energy in r²SCAN on a Γ-centred 3×3 mesh": {"eV": 3.7, "difference_eV": 0.0, "difference_%": 0.1}}, "structure": {"about": "In Å, with atoms counted from 0.", "cell": [[11.313, 0.0, 0.0], [0.0, 11.313, 0.0], [0.0, 0.0, 25.6]], "symbols": ["Ge", "Ge", "Ge", "Ge", "Ge", "Ge", "Ge", "Ge", "Ge", "Ge", "Ge", "Ge", "Ge", "Ge", "Ge", "Ge", "Ge", "Ge", "Ge", "Ge", "Ge", "Ge", "Ge", "Ge", "Ge", "Ge", "Ge", "Ge", "Ge", "Ge", "Ge", "Ge", "Ge", "Ge", "Ge", "Ge", "Ge", "Ge", "Ge", "Ge", "Ge", "Ge", "Ge", "Ge", "Ge", "Ge", "Ge", "Ge", "Ge", "Ge", "Ge", "Ge", "Ge", "Ge", "Ge", "Ge", "H", "H", "H", "H", "H", "H", "H", "H", "H", "H", "H", "H", "H", "H", "H", "H", "S", "H", "S", "H", "H", "H", "H", "H", "S", "H", "S", "H"], "positions": [[8.485, 5.657, 2.938], [0.0, 8.485, 2.938], [8.485, 0.0, 2.938], [0.0, 2.828, 2.938], [2.828, 5.657, 2.938], [5.657, 8.485, 2.938], [2.828, 0.0, 2.938], [5.657, 2.828, 2.938], [9.899, 4.243, 4.353], [1.414, 7.071, 4.353], [9.899, 9.899, 4.353], [1.414, 1.414, 4.353], [4.243, 4.243, 4.353], [7.071, 7.071, 4.353], [4.243, 9.899, 4.353], [7.071, 1.414, 4.353], [0.025, 5.631, 5.755], [2.849, 8.465, 5.754], [11.289, 0.025, 5.762], [2.804, 2.853, 5.761], [5.631, 5.682, 5.762], [8.46, 8.51, 5.761], [5.679, 11.29, 5.755], [8.51, 2.803, 5.755], [1.413, 4.243, 7.259], [4.236, 7.076, 7.257], [1.417, 9.901, 7.087], [4.242, 1.412, 7.085], [7.073, 4.239, 7.082], [9.904, 7.07, 7.081], [7.067, 9.902, 7.257], [9.897, 1.417, 7.26], [2.819, 5.667, 8.717], [5.644, 8.495, 8.715], [2.836, 11.308, 8.464], [5.666, 2.819, 8.455], [8.496, 5.647, 8.451], [0.011, 8.476, 8.456], [8.475, 0.006, 8.715], [11.308, 2.835, 8.719], [4.312, 4.165, 9.994], [7.147, 7.0, 9.986], [4.166, 9.983, 10.039], [6.986, 1.484, 10.032], [9.828, 4.327, 10.031], [1.332, 7.149, 10.037], [9.975, 9.827, 9.99], [1.491, 1.342, 10.005], [6.208, 5.109, 11.245], [9.005, 7.97, 11.257], [5.128, 0.529, 11.312], [7.977, 3.335, 11.287], [10.785, 6.186, 11.308], [2.299, 9.013, 11.297], [0.518, 10.796, 11.271], [3.346, 2.314, 11.28], [7.637, 4.81, 2.006], [9.333, 6.506, 2.008], [0.85, 9.334, 2.009], [10.465, 7.64, 2.005], [7.641, 10.466, 2.0], [9.332, 0.846, 2.002], [10.468, 1.982, 2.001], [0.847, 3.673, 2.001], [1.982, 4.81, 2.002], [3.674, 6.502, 2.0], [4.812, 7.638, 2.001], [6.503, 9.33, 2.001], [1.98, 10.467, 2.006], [3.677, 0.849, 2.008], [4.809, 1.98, 2.006], [6.505, 3.678, 2.008], [5.782, 5.576, 13.425], [4.919, 6.571, 13.156], [8.388, 8.731, 13.282], [7.779, 7.581, 13.631], [5.501, 0.163, 12.764], [8.316, 2.997, 12.755], [11.143, 5.825, 12.765], [2.664, 8.645, 12.753], [11.267, 0.209, 13.318], [10.636, 10.382, 13.653], [2.653, 2.958, 13.314], [3.705, 3.782, 13.495]], "held_atoms": [0, 1, 2, 3, 4, 5, 6, 7, 8, 9, 10, 11, 12, 13, 14, 15, 56, 57, 58, 59, 60, 61, 62, 63, 64, 65, 66, 67, 68, 69, 70, 71], "kicked_atoms": [81], "direction_of_the_kick": [0, 0, 1], "moves_of_over_0.2_Å_by_the_end_of_the_trial_at_4.562_eV": {"H 81": [1.39, 1.63, 2.84]}}, "run_times": ["r²SCAN relaxation in VASP (84 atoms): 455 s on 32 vCPUs (AMD EPYC).", "single point in VASP (r²SCAN), 6 runs (83 to 84 atoms): 89 to 674 s each on 32 vCPUs (AMD EPYC, Intel Xeon).", "single points of a free atom or molecule in VASP, in several spin states (r²SCAN) (1 atoms): 19 s on 16 vCPUs (Intel Xeon).", "a leg of a r²SCAN trajectory in VASP, 4 runs (84 atoms): 3,083 to 4,644 s each on 32 vCPUs (Intel Xeon).", "single points in VASP (r²SCAN, r²SCAN+rVV10, PBEsol, RPBE), 2 runs (83 to 84 atoms): 231 to 503 s each on 32 vCPUs (AMD EPYC, Intel Xeon).", "single points of a free atom or molecule in VASP, in several spin states (r²SCAN, r²SCAN+rVV10, PBEsol, RPBE) (1 atoms): 44 s on 16 vCPUs (Intel Xeon).", "r²SCAN single point in VASP, with Bader's charges by critic2 (84 atoms): 149 s on 32 vCPUs (AMD EPYC).", "single points in VASP (r²SCAN, HSE06), 2 runs (83 to 84 atoms): 878 to 1,896 s each on 32 vCPUs (Intel Xeon).", "single points of a free atom or molecule in VASP, in several spin states (r²SCAN, HSE06) (1 atoms): 64 s on 16 vCPUs (AMD EPYC)."]}